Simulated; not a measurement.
{"formula": "Ca3Au8Al3", "space_group": "C2/m", "property": "Mössbauer parameters", "of": {"nucleus": "197Au"}, "method": {"name": "r²SCAN", "program": "dft", "known_error": "Those of linear gold(I) were 11 to 38% too small, and those of square-planar gold(III) up to 1.9 mm/s off, most of all where the measured one is near zero."}, "notes": ["Spin–orbit coupling is left out, which can move the gradients at and beside Au. In our tests it moved some heavy elements' by next to nothing, and Bi's in Bi₂Se₃ by over half.", "The line was fitted to shifts from −1.47 to +2.45 mm/s, so one outside that range may be further off."], "values": {"sites": {"Au1": {"isomer_shift_mm_per_s": null, "quadrupole_splitting_mm_per_s": 2.5, "Vzz_1e21_V_per_m2": 22.7, "asymmetry": 0.48, "Vzz_axis": "at 83° to its shortest bond (to Al)"}, "Au2": {"isomer_shift_mm_per_s": null, "quadrupole_splitting_mm_per_s": 2.57, "Vzz_1e21_V_per_m2": 22.9, "asymmetry": 0.59, "Vzz_axis": "at 60° to its shortest bond (to Al)"}, "Au3": {"isomer_shift_mm_per_s": null, "quadrupole_splitting_mm_per_s": 2.73, "Vzz_1e21_V_per_m2": 24.4, "asymmetry": 0.6, "Vzz_axis": "at 79° to its shortest bond (to Al)"}, "Au4": {"isomer_shift_mm_per_s": null, "quadrupole_splitting_mm_per_s": 1.32, "Vzz_1e21_V_per_m2": 12.4, "asymmetry": 0.13, "Vzz_axis": "along c"}}}, "structure": {"cell": {"a": 16.345, "b": 4.532, "c": 8.973, "beta": 122.06}, "sites": [["Ca", "2a", 0, 0, 0], ["Ca", "4i", 0.2938, 0, 0.3334], ["Au", "4i", 0.1194, 0, 0.3988], ["Au", "4i", 0.1387, 0, 0.8398], ["Au", "4i", 0.3507, 0, 0.749], ["Au", "4i", 0.4877, 0, 0.3179], ["Al", "2c", 0, 0, 0.5], ["Al", "4i", 0.324, 0, 0.9969]], "relaxed_in": "r²SCAN", "starting_structure": "a calculated one from the Alexandria database"}, "ground_state": {"method": "r²SCAN", "program": "dft", "energy_above_hull_meV_per_atom": 3, "magnetic_order": "none"}, "notes_on_the_results": {"notes": ["The parameters are for atoms at rest. Velocities are for the γ ray of 77.3 keV. The splitting has the sign of eQVzz, for the ground level's tabulated quadrupole moment Q of +547 mb (Stone, IAEA, INDC(NDS)-0833, 2021). A site's number counts its element's sites in the structure's order.", "At Au1 the isomer shift comes out as +4.72 mm/s.", "At Au2 the isomer shift comes out as +5.08 mm/s.", "At Au3 the isomer shift comes out as +4.99 mm/s.", "At Au4 the isomer shift comes out as +2.22 mm/s.", "By Löwdin's projections in the DFT code, Au1's d orbitals hold 9.69 electrons, and dxy + dx²−y² − (dxz + dyz)/2 − dz² is −0.04, with z along the axis of Vzz; Au2's d orbitals hold 9.62 electrons, and dxy + dx²−y² − (dxz + dyz)/2 − dz² is −0.06, with z along the axis of Vzz; Au3's d orbitals hold 9.68 electrons, and dxy + dx²−y² − (dxz + dyz)/2 − dz² is −0.05, with z along the axis of Vzz. These counts move charge from anions to cations, so they compare only between sites with like neighbours, and to about 0.03 electron. A positive imbalance makes Vzz more positive, but uneven p orbitals, which aren't counted, often outweigh it.", "The isomer shift is against a source in Pt, from the density at the nucleus by a straight line that is fitted to the measured shifts of 12 sites. It misses those by nearly a fifth of their range, so the shift isn't given as a value."]}, "run_times": {"this_property": ["r²SCAN single point with electric field gradients (14 atoms, 675 k-points): 72 s on 16 vCPUs (Intel Xeon).", "r²SCAN single point with electric field gradients on a coarser k-mesh as a check (14 atoms, 324 k-points): 3.2 min on 4 vCPUs (Intel Xeon).", "r²SCAN single point (14 atoms, 324 k-points): 24 s on 16 vCPUs (AMD EPYC).", "Together these used 38 vCPU-minutes."]}}